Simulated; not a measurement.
{"formula": "Sr2RhIrSi2", "space_group": "P-4m2", "property": "Mössbauer parameters", "of": {"nucleus": "193Ir"}, "method": {"name": "r²SCAN+rVV10", "program": "dft", "known_error": "These runs use's own PAW data, which differ from the ground state's."}, "notes": ["Spin–orbit coupling is left out, which can move the gradients at and beside Ir. In our tests it moved some heavy elements' by next to nothing, and Bi's in Bi₂Se₃ by over half."], "structure": {"cell": {"a": 4.077, "c": 8.737}, "sites": [["Sr", "2g", 0, 0.5, 0.3072], ["Rh", "1a", 0, 0, 0], ["Ir", "1b", 0.5, 0.5, 0], ["Si", "2g", 0, 0.5, 0.8597]], "relaxed_in": "r²SCAN+rVV10", "starting_structure": "a calculated one from the Open Quantum Materials Database"}, "values": {"sites": {"Ir": {"isomer_shift_mm_per_s": 0.17, "quadrupole_splitting_mm_per_s": 1.13, "Vzz_1e21_V_per_m2": 7.33, "asymmetry": 0, "Vzz_axis": "along c"}}}, "ground_state": {"method": "r²SCAN+rVV10", "program": "dft", "energy_above_hull_meV_per_atom": 0, "magnetic_order": "none"}, "notes_on_the_results": {"notes": ["The parameters are for atoms at rest. Velocities are for the γ ray of 73 keV. The splitting has the sign of eQVzz, for the ground level's tabulated quadrupole moment Q of +751 mb (Stone, IAEA, INDC(NDS)-0833, 2021).", "By Löwdin's projections in the DFT code, Ir's d orbitals hold 8.09 electrons, and dxy + dx²−y² − (dxz + dyz)/2 − dz² is −0.16, with z along the axis of Vzz. These counts move charge from anions to cations, so they compare only between sites with like neighbours, and to about 0.03 electron. A positive imbalance makes Vzz more positive, but uneven p orbitals, which aren't counted, often outweigh it.", "The isomer shift is against Ir metal, from the density at the nucleus by a straight line that is fitted to the measured shifts of 7 sites. So few sites make the known error itself unsure, and five of them are complex ions, which we calculated in salts of our own choice."]}, "run_times": {"this_property": ["r²SCAN+rVV10 single point with electric field gradients (6 atoms, 2,700 k-points): 42 s on 4 vCPUs (Intel Xeon).", "r²SCAN+rVV10 single point with electric field gradients on a coarser k-mesh as a check (6 atoms, 1,210 k-points): 24 s on 4 vCPUs (Intel Xeon).", "r²SCAN+rVV10 single point (6 atoms, 576 k-points): 24 s on 4 vCPUs (AMD EPYC).", "Together these used 6.0 vCPU-minutes."]}}